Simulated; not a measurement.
{"formula": "MnRh3", "space_group": "Pm-3m", "property": "relaxed structure and formation energy", "method": {"name": "r²SCAN", "program": "dft", "known_error": "On magnetic metals in our tests, it missed measured formation enthalpies by 0.08 eV per atom and volumes by 2% on average. Its competing phases and elements may have used any of our builds. Put on one zero, their energies agreed within 0.13 meV per atom in nine of ten, but about one magnetic run in fifty ended in another state."}, "notes": ["A learned potential took the relaxation's first steps, and DFT finished it. No distortion of lower symmetry was looked for, except any that an order of spins or orbitals brings, so the crystal may be unstable against one.", "The hull is built from a list of measured and predicted phases of these elements, in the same method. Most of those were relaxed by a learned potential and then loosely by DFT, which in a few left the potential's cell as it was.", "In our tests the cohesive energies of 22 transition metals missed by 0.4 eV per atom on average, and a compound carries its elements' errors in proportion.", "The states at the Fermi level are averaged over about 0.1 eV.", "The formation energy is relative to antiferromagnetic δ-Mn (lower in r²SCAN than its usual form) and fcc Rh.", "r²SCAN can give a metal moments that are too large, or that the real one lacks, and can choose the wrong order."], "caution": "Some of these results are doubtful; see the notes after them.", "structure": {"cell": {"a": 3.8}, "sites": [["Mn", "1a", 0, 0, 0], ["Rh", "3c", 0, 0.5, 0.5]], "relaxed_in": "r²SCAN", "before_relaxation": {"source": "a calculated one, made by putting other elements into a structure from the Materials Project or the Crystallography Open Database and relaxing it with the learned potential PET-OMat", "space_group": "Pm-3m", "cell": {"a": 3.795}, "sites": [["Mn", "1a", 0, 0, 0], ["Rh", "3c", 0, 0.5, 0.5]]}}, "values": {"formation_energy_eV_per_atom": -0.22, "energy_above_hull_meV_per_atom": 6, "cohesive_energy_eV_per_atom": 5.11, "band_gap_eV": 0.0, "states_at_fermi_level_per_eV_per_atom": 1.02, "unenhanced_sommerfeld_coefficient_mJ_per_K2_per_mol_of_atoms": 2.4, "density_g_per_cm3": 11.01, "volume_Å3_per_atom": 13.72, "magnetic_order": "antiferromagnetic", "kind_of_order_is_decided_in_this_method": true, "net_moment_μB_per_formula_unit": 0.0, "dimensions_of_bonding": 3, "is_polar": false, "nearest_neighbours_Å": {"Mn–Rh": 2.69}, "neighbours": {"Mn": "12 Rh at 2.69 Å [cuboctahedron]", "Rh": "4 Mn at 2.69 Å and 8 Rh at 2.69 Å [cuboctahedron]"}, "shortest_distances_of_other_pairs_Å": {"Mn–Mn": 3.8}, "lowest_mixture_of_other_formulas": [{"formula": "MnRh7", "space_group": "Fm-3m", "share_of_atoms": 0.667, "formation_energy_eV_per_atom": -0.129, "structure_is_by_analogy": true}, {"formula": "MnRh", "space_group": "Pm-3m", "share_of_atoms": 0.333, "formation_energy_eV_per_atom": -0.42, "structure_is_from": "the Materials Project"}], "energy_above_that_mixture_meV_per_atom": 6}, "notes_on_the_results": {"notes": ["Another structure of this formula, one built by analogy with a form of MnIr₃, in space group P6_3/mmc, lies 18 meV per atom above the crystal.", "The relaxed crystal is itself among the listed phases, one built by analogy with a form of CrRh₃.", "In its magnetic order, a distortion strains the crystal by up to 0.6%, which is averaged out in the structure that is given."]}, "run_times": {"relaxation_and_ground_state": ["The learned potential PET-OMat, first guess at the structure, which DFT may not use (4 atoms): 7 s on 4 vCPUs (Intel Xeon).", "r²SCAN single point, 7 runs (spin-polarised): from 5 s (4 atoms, 864 k-points, light settings) to 25 s (8 atoms, 810 k-points) on 4 vCPUs (AMD EPYC), summing to 74 s.", "r²SCAN relaxation (4 atoms, 686 k-points, spin-polarised, 4 steps): 10 s on 4 vCPUs (AMD EPYC).", "r²SCAN relaxation, 3 runs (spin-polarised): from 10 s (8 atoms, 384 k-points, 5 steps) to 14 s (4 atoms, 4,000 k-points, 5 steps) on 16 vCPUs (AMD EPYC), summing to 37 s.", "r²SCAN single point with band energies (8 atoms, 810 k-points, bands at 175 k-points, spin-polarised): 17 s on 16 vCPUs (AMD EPYC).", "Together these used 20 vCPU-minutes."]}}